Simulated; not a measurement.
{"formula": "Si", "space_group": "Fd-3m", "property": "a dopant's or impurity's charge states, levels and formation energy", "of": {"defect": "interstitial Cr"}, "series": ["Guests between the atoms in Si (Fd-3m)", "Cr between the atoms in different crystals"], "results": {"r²SCAN": {"method": {"name": "r²SCAN supercell at one k-point, searched from several starting structures in PBEsol, corrected for its size, and set against HSE06's band edges, with the energies of the states that are stable or nearly so from a larger supercell of 128 atoms at four k-points", "program": "VASP 6.6.1 for the supercells and the alignment of the band edges, and our DFT code for the host's permittivities, gap in HSE06 and competing phases, with our own scripts for the search, the relaxations and the size correction", "known_error": "As it's run here, against 10 measured levels of interstitials (all in Si or Ge), this method was 0.08 eV off on average, or 7% of the gap (18% at worst), where guessing mid-gap is 27% off. Any that it didn't find in the gap (2) count as at its edge. That passed our mark. The tests of the method as it's run here weren't blind: the calculation, and our rules for which values count, were refined after results on those cases had been seen, though nothing was fitted to them. Formation energies were checked only for 8 interstitial 3d metals in Si, and were 0.43 eV (16%) from measured ones on average, and mostly too low.", "formation_energies": "They are VASP's, all raised by 0.03 eV, which is our DFT code's difference from it on single points at a charge of +1, each with its own elements. That is because VASP's PAW files here are lighter."}, "values": {"host_band_gap_in_HSE06_eV": 1.14, "stable_charges": [1, 0], "further_charges_may_be_stable": true, "transition_levels": [{"charges": "+1/0", "above_valence_band_eV": 0.93, "below_conduction_band_eV": 0.21}], "formation_energy_with_fermi_level_at_valence_band_top_eV": {"+1": 1.84, "-1": 4.02, "-2": 5.75}, "formation_energy_with_fermi_level_in_mid_gap_eV": 2.41, "growth_for_these_energies": {"favours_the_defect": "most", "chemical_potentials_from_elements_at_0_K_eV": {"Cr": -0.79}, "in_equilibrium_with": ["solid CrSi₂ from the Materials Project"]}, "unpaired_electrons": {"+1": 5, "0": 4}, "capture_of_a_carrier": {"check_of_the_relaxation_energy": {"method": "r²SCAN in VASP, on its own structures, corrected for each cell's size", "in_the_first_supercell_at_one_k_point_eV": 0.07, "in_128_atoms_with_four_k_points_eV": 0.01, "note": "If the defect's level is nearly degenerate, those four can hide a real Jahn–Teller distortion, and that cell's value may itself be too low."}, "doubt": "In r²SCAN a larger supercell with four k-points makes the relaxation energy 86% lower. If the defect's level is nearly degenerate, those four can hide a real Jahn–Teller distortion, and that cell's value may itself be too low. Neither cell's value is known to be right. This capture's own is the first cell's, so it and the distance, Huang–Rhys factor, barrier and emission that go with it can't be trusted. The zero-phonon line doesn't depend on it.", "charge_before": 0, "captures": "hole", "zero_phonon_line_eV": 0.93, "relaxation_energy_eV": 0.07, "mean_phonon_energy_meV": null, "huang_rhys_factor": null, "classical_barrier_to_nonradiative_capture_eV": null, "emission_peak_if_radiative_eV": null, "emission_width_at_300_K_eV": null}}, "bader_charges": {"method": "Bader's partition of r²SCAN's density in our DFT code, on VASP's structures and spins, in units of e. They are usually much smaller than formal charges.", "doubt": "For this defect, or for many in silicon, our DFT code warned of the partition, or left some electrons in basins without a nucleus. So all these charges may be far off.", "by_the_cell's_charge": {"+1": {"guest": 0.77, "nearest_neighbours": [{"element": "Si", "count": 10, "mean_charge": -0.19, "in_the_perfect_crystal": 0.0}]}, "0": {"guest": 0.69, "nearest_neighbours": [{"element": "Si", "count": 10, "mean_charge": -0.18, "in_the_perfect_crystal": 0.0}]}}}, "second_code": {"method": "Our DFT code repeated the stable states in r²SCAN as single points on VASP's structures and spins, with its own PAW files and its own energies of the elements. It then searched each for a lower electronic state, with the spin free and the atoms held. The structures, the band edges, any change in a larger supercell and any hydrogen-like estimate are taken from the first calculation, so those aren't checked.", "levels_above_valence_band": {"(+1/0)": {"VASP_eV": 0.93, "dft_eV": 0.92, "difference_as_percent_of_the_gap": -0.9}}, "formation_energy_from_the_elements_in_mid_gap": {"VASP_eV": 1.58, "dft_eV": 1.61, "difference_as_percent": 1.8}, "search_by_charge": {"+1": "It found no state more than 0.05 eV lower.", "0": "It found no state more than 0.05 eV lower."}}}, "HSE06": {"method": {"name": "HSE06 supercell at one k-point, with the atoms relaxed from where r²SCAN left them after a search in PBEsol, and corrected for its size, with r²SCAN's changes of energy in a larger supercell of 128 atoms at four k-points", "program": "Our DFT code, after the semilocal runs in VASP 6.6.1, with our own scripts for the search, the relaxations and the size correction", "known_error": "As it's run here, against 9 measured levels of interstitials (all in Si or Ge), this method was 0.13 eV off on average, or 12% of the gap (28% at worst), where guessing mid-gap is 26% off. Any that it didn't find in the gap (2) count as at its edge. That missed our pass mark, since it lacked over a fifth of the levels. It gave no value for 1 more. The tests of the method as it's run here weren't blind: the calculation, and our rules for which values count, were refined after results on those cases had been seen, though nothing was fitted to them."}, "values": {"host_band_gap_eV": 1.14, "stable_charges": [1, 0], "transition_levels": [{"charges": "+1/0", "above_valence_band_eV": 1.03, "below_conduction_band_eV": 0.11, "doubt": "One of its states may have a widely spread carrier, so it is less sure"}]}}, "DD-RSH-CAM": {"method": {"name": "DD-RSH-CAM supercell at one k-point, with the atoms relaxed from where r²SCAN left them after a search in PBEsol, and corrected for its size, with r²SCAN's changes of energy in a larger supercell of 128 atoms at four k-points", "program": "Our DFT code, after the semilocal runs in VASP 6.6.1, with our own scripts for the search, the relaxations and the size correction", "known_error": "As it's run here, against 9 measured levels of interstitials (all in Si or Ge), this method was 0.23 eV off on average, or 20% of the gap (54% at worst), and mostly too high, where guessing mid-gap is 26% off. Any that it didn't find in the gap (2) count as at its edge. That missed our pass mark, since it lacked over a fifth of the levels. It gave no value for 1 more. The tests of the method as it's run here weren't blind: the calculation, and our rules for which values count, were refined after results on those cases had been seen, though nothing was fitted to them."}, "values": {"host_band_gap_eV": 1.09, "stable_charges": [1, 0], "transition_levels": [{"charges": "+1/0", "above_valence_band_eV": 0.98, "below_conduction_band_eV": 0.1, "doubt": "One of its states may have a widely spread carrier, so it is less sure"}]}}}, "formation_energy_from_the_elements_in_mid_gap": {"about": "The guest comes from its element at 0 K, and any atom that it replaces returns to its own, so no compound limits their chemical potentials. The Fermi level is in the middle of HSE06's gap, and each method has its own lowest charge there. The elements have r²SCAN's structures and magnetic orders in each method, but for weak moments and moves worth under 0.05 eV, and any change that r²SCAN found in a larger supercell is added in each. Unless it's noted otherwise, the r²SCAN and rev-vdW-DF2 values are VASP's, shifted by our DFT code's difference from it on single points in r²SCAN. The HSE06 value comes from the same code and supercells as its levels, with no dispersion forces. The rev-vdW-DF2 value comes from single points in VASP on r²SCAN's structures and spins, at each charge within 0.5 eV of the lowest in r²SCAN. HSE06's and rev-vdW-DF2's formation energies haven't been checked against measurements. HSE06's value rests on elemental Cr, and a hybrid is poorly suited to a magnetic metal.", "r²SCAN": {"program": "VASP, shifted towards our DFT code", "charge": 1, "energy_eV": 1.61}, "HSE06": {"program": "our DFT code", "charge": 1, "energy_eV": 1.45, "by_charge_with_fermi_level_at_valence_band_top_eV": {"+1": 0.88, "0": 1.91}}, "rev-vdW-DF2": {"program": "VASP, shifted towards our DFT code", "charge": 1, "energy_eV": 2.04}, "agreement": {"on_the_sign": "they agree", "spread_eV": 0.59, "spread_as_percent_of_the_mean_size": 35}}, "explaining_quantities": {"about": "These are for the first supercell, and the charges that came out stable, except those whose energy is only an estimate. Each functional relaxes from the last one's structure, and stops once it's predicted to gain under 8 meV more (16 in r²SCAN, after its first step), so distances may be a few hundredths of an Å off its own minimum, or still the last one's. One k-point can split bonds that should be equal, by as much as 6% for a soft centre in a narrow gap, and so a splitting of that size doesn't show a real distortion. A guest's move off its site may be false too. Orbitals are Kohn–Sham ones at the supercell's one k-point, which misses the band edges, and count from that functional's own valence-band top with no correction for the cell's charge, so they aren't transition levels. The nearest atoms needn't all be bonded.", "host_band_edges_on_r²SCAN's_structure_with_the_mean_potentials_aligned": {"r²SCAN": {"valence_band_top_eV": 0.0, "conduction_band_bottom_eV": 0.79}, "HSE06": {"valence_band_top_eV": -0.26, "conduction_band_bottom_eV": 0.88}}, "host_static_permittivity_in_r²SCAN_principal_values": [11.7, 11.7, 11.7], "r²SCAN": {"moments_and_shares": "within VASP's atomic spheres", "by_charge": {"+1": {"nearest_atoms_Å": {"Si": [2.45, 2.45, 2.47, 2.47, 2.72, 2.74, 2.75, 2.75, 2.75]}, "largest_move_of_a_host_atom_Å": 0.1, "the_cell's_moment_μB": 5, "moment_on_the_guest_μB": 3.31, "highest_filled_orbital": {"eV": 0.03, "percent_on_the_guest": 43}, "lowest_empty_orbital": {"eV": 0.93, "percent_on_the_guest": 34}}, "0": {"nearest_atoms_Å": {"Si": [2.41, 2.45, 2.46, 2.46, 2.68, 2.72, 2.73, 2.74, 2.76]}, "largest_move_of_a_host_atom_Å": 0.12, "the_cell's_moment_μB": 4, "moment_on_the_guest_μB": 3.03, "highest_filled_orbital": {"eV": 0.79, "percent_on_the_guest": 46}, "lowest_empty_orbital": {"eV": 1.03, "percent_on_the_guest": 42}}}}, "HSE06": {"moments_and_shares": "Hirshfeld's and Voronoi's, in our DFT code", "by_charge": {"+1": {"nearest_atoms_Å": {"Si": [2.46, 2.46, 2.48, 2.48, 2.73, 2.74, 2.75, 2.75, 2.75, 2.76]}, "largest_move_of_a_host_atom_Å": 0.12, "the_cell's_moment_μB": 5, "moment_on_the_guest_μB": 3.71, "highest_filled_orbital": {"eV": -0.1, "percent_on_the_guest": 14}, "lowest_empty_orbital": {"eV": 1.39, "percent_on_the_guest": 7}}, "0": {"nearest_atoms_Å": {"Si": [2.44, 2.47, 2.47, 2.47, 2.7, 2.73, 2.74, 2.75, 2.75, 2.76]}, "largest_move_of_a_host_atom_Å": 0.13, "the_cell's_moment_μB": 4, "moment_on_the_guest_μB": 3.56, "highest_filled_orbital": {"eV": 1.07, "percent_on_the_guest": 9}, "lowest_empty_orbital": {"eV": 1.53, "percent_on_the_guest": 8}}}}, "DD-RSH-CAM": {"moments_and_shares": "Hirshfeld's and Voronoi's, in our DFT code", "by_charge": {"+1": {"nearest_atoms_Å": {"Si": [2.47, 2.47, 2.48, 2.49, 2.74, 2.75, 2.75, 2.75, 2.76]}, "largest_move_of_a_host_atom_Å": 0.12, "the_cell's_moment_μB": 5, "moment_on_the_guest_μB": 3.88, "highest_filled_orbital": {"eV": -0.15, "percent_on_the_guest": 6}, "lowest_empty_orbital": {"eV": 1.37, "percent_on_the_guest": 4}}, "0": {"nearest_atoms_Å": {"Si": [2.47, 2.48, 2.48, 2.48, 2.71, 2.74, 2.75, 2.75, 2.76]}, "largest_move_of_a_host_atom_Å": 0.13, "the_cell's_moment_μB": 4, "moment_on_the_guest_μB": 3.82, "highest_filled_orbital": {"eV": 1.0, "percent_on_the_guest": 4}, "lowest_empty_orbital": {"eV": 1.48, "percent_on_the_guest": 4}}}}}, "structure": {"host": {"relaxed_in": "r²SCAN", "relaxed_by": "our DFT code", "origin_choice": 2, "cell": {"a": 5.444}, "sites": [["Si", "8a", 0.125, 0.125, 0.125]], "starting_structure": "a measured one from the Crystallography Open Database"}, "defect_in_r²SCAN": {"supercell_vectors_Å": [[8.167, -8.167, 0.0], [8.167, 0.0, 8.167], [0.0, -8.167, 8.167]], "the_16_nearest_atoms_from_the_guest_by_charge_Å": {"+1": [["Si", 1.42, -1.41, 1.4], ["Si", -1.42, 1.42, 1.4], ["Si", -1.42, -1.41, -1.44], ["Si", 1.42, 1.42, -1.44], ["Si", 0.0, 0.0, 2.72], ["Si", 0.0, -2.74, -0.03], ["Si", -2.75, 0.0, -0.03], ["Si", 0.0, 2.75, -0.03], ["Si", 2.75, 0.0, -0.03], ["Si", 0.0, 0.0, -2.77], ["Si", -1.37, -1.37, 4.07], ["Si", 1.37, 1.37, 4.07], ["Si", -1.37, -4.08, 1.35], ["Si", -4.09, -1.37, 1.35], ["Si", 1.37, 4.09, 1.35], ["Si", 4.09, 1.37, 1.35]], "0": [["Si", 1.38, 1.39, -1.41], ["Si", -1.42, 1.43, 1.39], ["Si", 1.43, -1.42, 1.4], ["Si", -1.43, -1.41, -1.43], ["Si", -0.02, -0.02, 2.68], ["Si", 0.0, -2.72, -0.03], ["Si", -2.73, 0.0, -0.03], ["Si", 2.74, -0.03, -0.04], ["Si", -0.03, 2.76, -0.04], ["Si", -0.02, -0.02, -2.77], ["Si", 1.34, 1.35, 4.05], ["Si", 4.07, 1.36, 1.34], ["Si", -1.38, -1.37, 4.06], ["Si", 1.35, 4.08, 1.34], ["Si", -1.37, -4.08, 1.34], ["Si", -4.09, -1.37, 1.34]]}}}, "notes": {"on all the methods": ["Charges from +4 to −2 were calculated, in a supercell of 54 atoms whose images lie 11.5 Å apart. There, at one mean-value k-point, away from Γ, VASP relaxed 41 defect structures with PBEsol, and then, with r²SCAN, the best at each charge that the defect held. A relaxation stops, often at its first step in the second functional, once it is predicted to gain under 4 meV more in the first or 8 meV in the second (16 after its first step), and that gain is counted. One that runs out of steps may have up to 50 meV left. The size correction (after Kumagai and Oba) uses a static permittivity of 11.7. Of the structures in PBEsol, 16 began from random places, at charges of +2, +1, 0 and −1. Where PBEsol left other forms near the best there, the lowest few were relaxed in r²SCAN too. That stage found no clearly lower state that is counted.", "Only its likeliest places and some random ones were calculated, so a lower one may have been missed.", "A guest that takes a host atom's site, and leaves that atom between the others, can count as this defect too, but the search often misses such forms. The values aren't compared with those of the two as separate defects, which may cost less.", "Only the nearest neighbours are listed, so longer bonds may be left out.", "Every value leaves out spin–orbit coupling, which in r²SCAN narrows the host's gap by 0.02 eV (2%).", "The host was relaxed with its symmetry kept. On a coarser k-mesh that both codes took, VASP's gap with the supercell's PAW files differs from our DFT code's in HSE06 by +0.010 eV (+0.9%), and in DD-RSH-CAM by +0.034 eV (+3.1%).", "DD-RSH-CAM's share of exact exchange comes from the electronic permittivity in r²SCAN, and wasn't made self-consistent. Fitted to the screening in the random-phase approximation on r²SCAN's bands, its inverse range is 1.23 Å⁻¹.", "The search can still miss a lower structure. In 91 settled defects of a random sample, twelve further random starting structures at each charge that they held lowered the least energy at some Fermi level by over 0.1 eV in 11, in r²SCAN's first supercell. The median of those falls was 0.4 eV (17% of the gap), and the largest 1.9 eV. Counting unstable charges too, 27 of 424 states fell by over 0.1 eV. This record's values include no such further random structures.", "To scale any error here, 0.1 eV is 8.8% of this crystal's gap in HSE06. The tests and other runs of ours that the methods' notes cite mostly used earlier builds of the programs."], "on r²SCAN": ["Aligned by the mean electrostatic potential, HSE06's valence-band top lies 0.26 eV below r²SCAN's, and its conduction-band bottom 0.09 eV above r²SCAN's, whose gap is 0.79 eV with the supercell's settings. Unless it is said below, a deep level stays put while those edges move, so its depth changes by that edge's shift.", "With r²SCAN, VASP also relaxed the states that are stable or nearly so in a larger supercell, of 128 atoms whose images lie 15.4 Å apart, and corrected them likewise. That changed their energies by −0.01 eV at +1, −0.08 eV at 0 and −0.17 eV at −1. In that cell they and the perfect crystal were last relaxed with four k-points in place of one, which by itself changed their energies by up to 0.07 eV. The results include those changes, while the structures and the relaxation that follows a capture are the first cell's. Any other charge takes the change of the nearest one that was repeated. Counting from the valence-band top, the first cell alone gave (+1/0) at 1.00 eV.", "No negative state was found to be stable in the gap (though the crossing (0/−1) lies only 0.11 eV inside the conduction band).", "From its element at 0 K, whatever else that would form, it costs 0.79 eV less.", "At a charge of 0 the defect can capture a hole from the valence-band top, which frees 0.93 eV. The atoms then move, by 0.7 amu^½ Å in mass-weighted distance, and give 0.07 eV to phonons. They relax too little within the cell for the phonons' energy to be told from noise. Any error in HSE06's gap passes into these energies. This isn't the light of a transition within Cr's own d or f shells, which wasn't calculated. In our tests of an earlier version of this method in GaN, emission peaks were 0.15 to 0.9 eV too low, or 4 to 26% of its gap. In r²SCAN a larger supercell with four k-points makes the relaxation energy 86% lower. If the defect's level is nearly degenerate, those four can hide a real Jahn–Teller distortion, and that cell's value may itself be too low. Neither cell's value is known to be right. This capture's own is the first cell's, so it and the distance, Huang–Rhys factor, barrier and emission that go with it can't be trusted. The zero-phonon line doesn't depend on it.", "Where Cr has a partly filled d or f shell, its levels are less sure, since r²SCAN misplaces such a shell. At a charge of +3 a state with five unpaired electrons lay lowest in PBEsol, but had some of its charge in a band. So the one that was kept, with three unpaired electrons, may be an excited state, and that charge more stable than it seems.", "With the Fermi level at the valence-band top, the formation energy is 3.80 eV at a charge of +4. By these runs that charge is never stable, and in a larger cell the defect may not keep it.", "At a charge of +3 and +2, where it isn't stable, the last carriers may be the band's own, which only so small a cell holds near the defect. The size correction reaches 1.8 eV in the first supercell, so the energy at a charge of +3 is less sure.", "The chemical potentials rest on energies at 0 K in r²SCAN, by our DFT code, of the elements, the host and any competing phases, each relaxed within its symmetry and searched for lower magnetic states in small cells. Those phases were picked from lists of known and predicted crystals by earlier calculations and learned potentials' estimates, so one may have been missed. Unmeasured cells that seem to be only the host with a little of the guest weren't counted."], "on HSE06": ["Our DFT code then relaxed the perfect cell and twelve of the defect's structures in HSE06, on the same lattice. The perfect cell's atoms hardly moved. The valence-band top is the perfect cell's highest level, moved by HSE06's step from its k-point to the true top, and the gap of 1.1 eV is HSE06's by our DFT code.", "A carrier is widely spread in the hybrid. Such an electron's level is less sure, and for interstitial 3d metals in Si has come out too shallow.", "At each structure's end our DFT code searched for a lower electronic state, with the net spin free. The atoms were held in that search, so it can miss a state that is lower only once they have moved. At a charge of +4 it found a state 0.21 eV lower, with a net moment of 4.0 μB, which isn't counted, since a carrier is in a band or a wide orbital there, which gains too much by exchange with itself in so small a cell.", "With r²SCAN, VASP also relaxed the states that are stable or nearly so in a larger supercell, of 128 atoms whose images lie 15.4 Å apart, and corrected them likewise. That changed their energies by −0.01 eV at +1, −0.08 eV at 0 and −0.17 eV at −1. In that cell they and the perfect crystal were last relaxed with four k-points in place of one, which by itself changed their energies by up to 0.07 eV. HSE06 wasn't run in that cell, and its energies at those charges are given the same changes. Any other charge takes the change of the nearest one that was repeated.", "As the Fermi level rises through the gap, the defect's charge goes from +1 to 0. (+1/0) lies 1.03 eV above the valence-band top and 0.11 eV below the conduction-band bottom. No negative state was found to be stable in the gap (though the crossing (0/−1) lies only 0.29 eV inside the conduction band).", "Counting from the valence-band top, the study from r²SCAN's energies, in the same gap, has (+1/0) at 0.93 eV.", "At a charge of +1, with five unpaired electrons and 74% of the atoms' spin on one Cr, it has 10 Si at 2.46 to 2.76 Å. At a charge of 0, with four unpaired electrons and 81% of the atoms' spin on one Cr, it has 10 Si at 2.44 to 2.76 Å.", "In HSE06 some of the charge is in a band at a charge of +3, so that state is left out.", "The defect's own relaxation in HSE06 gained 0.01 eV at +4, 0.01 eV at +2, 0.01 eV at +1, 0.03 eV at 0, 0.03 eV at −1 and 0.03 eV at −2. At a charge of 0 a carrier has a wide orbital, which in so small a cell gains up to 0.12 eV too much by exchange with itself, so it may be bound that much less.", "Where Cr has a partly filled d or f shell, its levels are less sure, since its starting structures and spins come from semilocal functionals, and a hybrid too can misplace such a shell."], "on DD-RSH-CAM": ["Our DFT code then relaxed the perfect cell and twelve of the defect's structures in DD-RSH-CAM, on the same lattice. The perfect cell's atoms hardly moved. The valence-band top is the perfect cell's highest level, moved by DD-RSH-CAM's step from its k-point to the true top, and the gap of 1.1 eV is DD-RSH-CAM's by our DFT code. DD-RSH-CAM's share of exact exchange falls from 100% at short range to 8% at long range, which is the inverse of the crystal's electronic permittivity, and is half way between at 0.4 Å.", "A carrier is widely spread in the hybrid. Such an electron's level is less sure, and for interstitial 3d metals in Si has come out too shallow.", "At each structure's end our DFT code searched for a lower electronic state, with the net spin free. The atoms were held in that search, so it can miss a state that is lower only once they have moved. At a charge of −1 it found a state 0.03 eV lower, with a net moment of 5.0 μB, which isn't counted, since a carrier is in a band or a wide orbital there, which gains too much by exchange with itself in so small a cell. At a charge of −2 it found a state 0.10 eV lower, with a net moment of 4.0 μB, which isn't counted, since a carrier is in a band or a wide orbital there, which gains too much by exchange with itself in so small a cell.", "With r²SCAN, VASP also relaxed the states that are stable or nearly so in a larger supercell, of 128 atoms whose images lie 15.4 Å apart, and corrected them likewise. That changed their energies by −0.01 eV at +1, −0.08 eV at 0 and −0.17 eV at −1. In that cell they and the perfect crystal were last relaxed with four k-points in place of one, which by itself changed their energies by up to 0.07 eV. DD-RSH-CAM wasn't run in that cell, and its energies at those charges are given the same changes. Any other charge takes the change of the nearest one that was repeated.", "As the Fermi level rises through the gap, the defect's charge goes from +1 to 0. (+1/0) lies 0.98 eV above the valence-band top and 0.10 eV below the conduction-band bottom. No negative state was found to be stable in the gap (though the crossing (0/−1) lies only 0.29 eV inside the conduction band).", "Counting from the valence-band top, the study from r²SCAN's energies, in HSE06's gap of 1.1 eV, has (+1/0) at 0.93 eV. That puts (+1/0) 0.21 eV below HSE06's conduction-band bottom.", "In DD-RSH-CAM some of the charge is in a band at a charge of +4 and +3, so those are left out.", "The defect's own relaxation in DD-RSH-CAM gained 0.05 eV at +2, 0.01 eV at +1, 0.06 eV at 0, 0.14 eV at −1 and 0.13 eV at −2. At a charge of 0 a carrier has a wide orbital, which in so small a cell gains up to 0.16 eV too much by exchange with itself, so it may be bound that much less.", "Where Cr has a partly filled d or f shell, its levels are less sure, since its starting structures and spins come from semilocal functionals, and a hybrid too can misplace such a shell."]}, "run_times": ["HSE06 single point, with a search for lower states, in our DFT code (54 atoms): 11 s on one H100.", "HSE06 relaxation, with a search for lower states, in our DFT code, 5 runs (54 to 55 atoms): 13 to 29 s each on one H200.", "HSE06 band edges of the host in our DFT code (2 atoms): 5 s on 16 vCPUs (AMD EPYC).", "HSE06 relaxation, with a search for lower states, in our DFT code, 8 runs (55 atoms): 18 to 31 s each on one H100.", "DD-RSH-CAM single point, with a search for lower states, in our DFT code (54 atoms): 13 s on one H200.", "DD-RSH-CAM relaxation, with a search for lower states, in our DFT code, 8 runs (54 to 55 atoms): 10 to 55 s each on one H100.", "DD-RSH-CAM band edges of the host in our DFT code (2 atoms): 6 s on 16 vCPUs (AMD EPYC).", "DD-RSH-CAM relaxation, with a search for lower states, in our DFT code, 5 runs (55 atoms): 31 to 74 s each on one H200.", "HSE06 single point of a reference in our DFT code (2 atoms): 29 s on 8 vCPUs (AMD EPYC).", "r²SCAN single point, with a search for lower states, in our DFT code, 3 runs (54 to 55 atoms): 30 to 63 s each on 8 vCPUs (AMD EPYC).", "r²SCAN single point of a reference in our DFT code (2 atoms): 8 s on 8 vCPUs (AMD EPYC)."]}